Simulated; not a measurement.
{"formula": "Cu3MoS4", "space_group": "P-43m", "property": "band gap", "method": {"name": "HSE06, without phonons or spin–orbit coupling", "program": "The DFT code, with its own PAW data", "known_error": "In our one test on a magnet of a 4d or 5d metal HSE06's gap was about 2 eV wider than the measured one, and in 44 magnetic insulators of 3d metals it missed by 0.7 eV on average."}, "notes": ["An atomic sphere holds only a third to three quarters of a 4d or 5d ion's spin.", "The remaining notes are on the crystal's structure and ground state.", "r²SCAN can give a metal moments that are too large, or that the real one lacks, and can choose the wrong order."], "caution": "Some of these results are doubtful; see the notes after them.", "structure": {"cell": {"a": 5.452}, "sites": [["Cu", "3c", 0, 0.5, 0.5], ["Mo", "1b", 0.5, 0.5, 0.5], ["S", "4e", 0.2584, 0.2584, 0.2584]], "relaxed_in": "r²SCAN", "starting_structure": "a calculated one, made by putting other elements into a structure from the Materials Project or the Crystallography Open Database and relaxing it with the learned potential PET-OMat"}, "values": {"band_gap_eV": 0.26, "gap_type": null, "least_direct_gap_eV": null, "sizes_of_the_largest_moments_within_atomic_spheres_μB": {"Mo": 0.58}}, "ground_state": {"method": "r²SCAN", "program": "dft", "energy_above_hull_meV_per_atom": 83, "band_gap_eV": 0.0, "magnetic_order": "ferromagnetic"}, "notes_on_the_results": {"notes": ["By itself the majority spin has a gap of 0.26 eV, and the minority spin one of 2.00.", "The band edges were sought over the whole zone, but the least direct gap wasn't.", "HSE06's state is the lowest that the DFT code found in a search among other orbitals, spin states and valences, in the ground state's cell and magnetic order.", "It lies 18 meV per atom below the state that HSE06 reaches without a search, which has no gap.", "Its electrons have less symmetry than the structure, which wasn't relaxed in that state.", "A distortion would probably widen the gap.", "The search can miss a lower state, and doesn't try orders of the charges or orbitals that need a larger cell.", "The gap is from a k-mesh of 125 points, and changes by under 1% on one of 343.", "HSE06 can hold up moments and open a false gap in a compound of a 4d or 5d metal that is really a metal, as many ruthenates and molybdates are.", "The remaining notes are on the crystal's structure and ground state.", "The Mo ions lie on a symmetry axis and, by a rough count from the net moment, may have their d level partly filled. Uniform strains that split it led to no clearly lower state, but no run started from a Jahn–Teller distortion that alternates from ion to ion. So r²SCAN could have missed a gap that needs such a distortion, or an order of the orbitals or charges."]}, "run_times": {"this_property": ["HSE06 single point (8 atoms, 5×5×5 k-mesh, spin-polarised): 67 s on 16 vCPUs (Intel Xeon).", "HSE06 search for a lower state of the electrons (8 atoms, 5×5×5 k-mesh, spin-polarised): 5.9 min on 16 vCPUs (Intel Xeon).", "HSE06 single point with a search for the band edges (8 atoms, 5×5×5 k-mesh, spin-polarised): 23 s on 16 vCPUs (Intel Xeon).", "HSE06 single point with a search for the band edges, on a denser k-mesh (8 atoms, 7×7×7 k-mesh, spin-polarised): 49 s on 16 vCPUs (Intel Xeon).", "Together these used 2.2 vCPU-hours."]}}